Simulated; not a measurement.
{"formula": "Zn3Ga8", "space_group": "Pm-3m", "property": "plasma frequency and Fermi velocity", "method": {"name": "r²SCAN", "program": "The DFT code and BoltzTraP2 26.3.1", "known_error": "In our tests on 28 metals, its plasma frequencies missed the measured ones by 13% in the median and were mostly too high, most of all in the magnets Fe and FeSn, at 1.7 and 2.6 times the measured."}, "notes": ["BoltzTraP2 interpolated the bands from 2036 irreducible k-points. The sums over the Fermi surface are at 300 K, without spin–orbit coupling. The plasma frequency is Drude's, unscreened. All electrons are taken to have one mean free path λ, which isn't calculated. Correlations that make electrons heavier are left out."], "structure": {"cell": {"a": 5.836}, "sites": [["Zn", "3c", 0, 0.5, 0.5], ["Ga", "8g", 0.2311, 0.2311, 0.2311]], "relaxed_in": "r²SCAN", "starting_structure": "a calculated one from the Alexandria database"}, "values": {"plasma_frequency_eV": 7.4, "rms_fermi_velocity_1e5_m_per_s": 11.2, "resistivity_times_mean_free_path_1e-16_ohm_m2": 10.5}, "ground_state": {"method": "r²SCAN", "program": "dft", "energy_above_hull_meV_per_atom": 58, "magnetic_order": "none"}, "notes_on_the_results": {"notes": ["On their own k-mesh, these sums have 0.30 states per eV and atom at the Fermi level.", "The remaining notes are on the crystal's structure and ground state.", "The crystal's relaxation began in space group R-3m with 11 atoms in the primitive cell, and ended within 0.03 Å of the higher symmetry of space group Pm-3m."]}, "run_times": {"this_property": ["r²SCAN single point with band energies (11 atoms, 256 k-points, bands at 58 k-points): 17 s on 4 vCPUs (AMD EPYC).", "r²SCAN single point with band energies, 9 runs (11 atoms, 256 k-points): from 11 s (bands at 125 k-points) to 34 s (bands at 1,018 k-points) on 16 vCPUs (AMD EPYC), summing to 3.1 min.", "BoltzTraP2, band interpolation and Boltzmann transport, 5 runs (11 atoms, 10 bands): from 14 s (58 irreducible k-points) to 39 s (2,036 irreducible k-points) on 4 vCPUs (AMD EPYC), summing to 1.8 min.", "Together these used 57 vCPU-minutes."]}}